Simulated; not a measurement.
{"material": "amorphous SiO₂/largely crystalline HfO₂ with an oxide layer of 50% Gd and 50% Nb", "family": "dipole layers between amorphous silica and largely crystalline hafnia", "design": {"dopant": "Nb", "codopant": "Gd", "share": 50}, "added_cations_1e14_per_cm2": {"Gd": 3.63, "Nb": 3.63}, "method": "Learned potentials made this structure. NEP89 quenched the two films, and PET-MAD relaxed them, and then, with every mass set to 25 u, melted the middle of the stack at 5000 K, held it at 3200 K for 4.5 ps, cooled it to 1400 K in 9 ps and then to 100 K, and relaxed it. r²SCAN in VASP at 420 eV (PAW, Γ point, dipole correction) then relaxed it for up to 12 steps, towards 0.12 eV/Å. Atoms tagged 0 stayed where the potentials put them, and those tagged 2 moved as one body. A threshold shift is the vacuum step of a blank, which is the same stack with a layer of HfO₂, less this stack's. The learned potential is poor for open 4f shells, so it melted Y in place of Gd, and only the DFT relaxation tells the two apart. There Gd is trivalent, with its 4f electrons held in the core, so their levels are left out of the gap. Our DFT code has no PAW file of Eu, Gd or Yb with 4f in the core, so VASP calculated these cells. The undoped ones are our DFT code's.", "check_against_measurements": "This method missed its check: for six elements, differences between mean shifts were 0.32 V off, where 0.25 was allowed and predicting no change gives 0.44. That supports a large change's direction, and not its size. The other quantities are unchecked. Measured with Gd alone, in other stacks: about −0.35 V from a cap of unknown dose, though +0.11 V without the gate's silicon overlayer (Caraveo-Frescas et al., Applied Physics Letters, 2012). No measured shift was compared for Nb.", "limits": "There is no silicon channel, gate metal or fixed charge, and the layer was put at the interface by hand. The potentials have no explicit long-range electrostatics. PET-MAD's energies favour large dipoles more than r²SCAN's do, so it probably exaggerates differences between layers. The slab's free faces can set its gap. The melt's height is fixed by an assumed volume for each oxide, which the added thickness mostly repeats.", "note": "This is one small glass. Its step scatters from glass to glass by 0.6 to 1.2 V, depending on the layer, so only the mean of many is a prediction. A state's shares are of its weight inside VASP's PAW spheres, and another division would give other shares.", "zero_of_the_shifts": "The blank only adds HfO₂ to HfO₂, which should shift nothing, yet its vacuum step lies 0.26 ± 0.05 V from that of the stack with no layer, for an unknown cause. So the zero of these shifts is unsure by about that much, and those from the blank were mostly more negative than the measured ones. This layer's mean shift is negative from the blank and positive from the stack with no layer, so the calculation doesn't show which way it moves a threshold.", "threshold_shift_of_all_cells_V": {"mean": -0.213, "standard_error": 0.074, "cells": 127, "mean_from_the_stack_with_no_layer": 0.05}, "r2SCAN": {"vacuum_step_hafnia_less_silica_eV": -2.29, "slab_gap_eV": 2.254, "highest_filled_state_shares": {"Si": 0.01, "O": 0.93, "Hf": 0.0, "Gd": 0.06, "Nb": 0.0}, "lowest_empty_state_shares": {"Si": 0.0, "O": 0.14, "Hf": 0.05, "Gd": 0.0, "Nb": 0.8}, "threshold_shift_V": 0.377, "largest_force_left_eV_per_angstrom": 0.064, "dopants": {"Gd": {"effective_coordination_number": 5.34, "oxygen_bond_angstrom": 2.267, "share_of_its_oxygens_on_Si": 0.42, "share_of_its_oxygens_on_Hf": 0.42}, "Nb": {"effective_coordination_number": 5.26, "oxygen_bond_angstrom": 1.976, "share_of_its_oxygens_on_Si": 0.2, "share_of_its_oxygens_on_Hf": 0.6}}, "Si_O_Si_bridges": 42, "oxygens_on_one_Si": 12, "O_O_bonds": 0}, "structure_from_the_learned_potentials": {"cell_angstrom": [10.5, 10.5, 30.0], "elements": "Si Si O O O O Si Si O Si Si Si O O Si O O O O O Si Si Si O Si Si O O Si Si O Si O O O O O Si Si O O O O O O O O O O O Si O Si O O O Si O O O Si O O O O O O O O Si Si O O O O O O O O Hf Hf O Hf Hf O O Hf O O Hf Hf O O O Hf O O O O O O O Hf O O Hf Hf Hf Hf O O Hf Hf O O O Hf Hf O O O O O O Hf O O Hf Hf O O O O Hf O O Hf O O O Hf O Hf O O O O O O O Gd Gd O O Nb O O O Gd Nb O O Nb Gd O O O Nb", "tags": "010100010111011111010101011000001110111100011011101101011010000110011010122222112222222112211212121211111112222112212221112122121212211111221111111111111111111111111111", "positions_angstrom": [[0.085, 1.847, 6.567], [1.149, 8.284, 9.644], [5.733, 1.923, 9.23], [1.887, 4.725, 11.303], [9.48, 2.924, 5.936], [9.494, 8.159, 6.507], [8.336, 3.964, 6.563], [9.91, 2.198, 13.484], [6.788, 7.422, 6.277], [3.446, 4.345, 11.447], [5.517, 0.768, 10.49], [3.795, 3.21, 14.347], [6.843, 3.628, 5.988], [1.724, 9.307, 10.769], [4.714, 7.339, 11.395], [4.392, 5.73, 11.596], [3.406, 4.7, 14.942], [8.619, 1.665, 12.705], [8.656, 5.58, 6.458], [0.62, 5.494, 15.243], [0.212, 9.227, 6.858], [0.407, 4.076, 11.511], [4.4, 2.756, 8.835], [10.196, 5.134, 12.577], [8.275, 7.118, 6.939], [8.846, 7.263, 10.023], [0.521, 2.68, 12.392], [4.267, 8.167, 5.496], [3.259, 9.254, 6.246], [3.869, 7.798, 8.614], [1.657, 8.867, 6.135], [5.261, 3.991, 6.249], [5.291, 2.767, 17.264], [8.519, 8.606, 10.898], [5.411, 10.069, 14.982], [4.216, 2.88, 5.624], [3.979, 0.272, 10.753], [2.992, 9.794, 11.697], [7.17, 9.052, 11.642], [3.794, 3.461, 10.143], [1.594, 2.156, 6.018], [10.28, 0.24, 6.371], [2.362, 7.375, 9.042], [4.839, 7.768, 9.863], [7.362, 8.052, 15.764], [8.092, 7.309, 8.559], [8.404, 1.876, 10.085], [5.302, 7.571, 19.292], [6.211, 1.527, 11.725], [3.715, 9.208, 7.816], [6.316, 2.767, 15.983], [7.484, 9.636, 13.103], [5.203, 6.975, 6.175], [6.233, 7.655, 11.947], [8.313, 3.641, 8.143], [6.389, 9.895, 10.483], [7.657, 2.249, 11.53], [0.012, 2.103, 8.169], [10.483, 7.237, 10.023], [4.516, 6.73, 7.615], [3.172, 1.799, 6.295], [5.078, 5.465, 5.549], [3.427, 1.845, 7.906], [8.244, 6.024, 10.762], [10.171, 3.743, 10.109], [3.462, 0.288, 5.739], [4.916, 3.97, 7.861], [2.671, 10.492, 13.076], [3.674, 3.405, 12.742], [9.313, 2.744, 9.037], [9.984, 5.048, 14.212], [0.502, 9.185, 8.477], [7.352, 3.764, 11.803], [4.33, 4.28, 22.692], [1.853, 2.525, 24.449], [4.662, 6.03, 24.503], [9.912, 2.523, 24.504], [1.853, 6.027, 24.45], [1.389, 10.049, 16.128], [9.542, 2.485, 18.925], [3.219, 9.527, 22.976], [7.102, 9.528, 24.448], [5.807, 7.776, 24.078], [0.556, 4.272, 24.079], [4.33, 0.778, 22.692], [1.802, 7.778, 22.491], [0.555, 7.773, 24.078], [5.512, 0.632, 18.82], [0.218, 7.777, 18.579], [0.558, 0.773, 24.079], [8.47, 9.526, 22.976], [7.967, 6.015, 20.738], [2.946, 5.922, 20.69], [9.582, 0.774, 22.691], [4.088, 6.038, 18.763], [7.052, 7.773, 22.491], [0.38, 9.527, 20.535], [1.853, 9.525, 24.449], [9.135, 9.925, 16.795], [7.104, 6.028, 24.451], [3.698, 9.345, 17.205], [2.917, 9.565, 20.807], [6.997, 4.113, 20.436], [7.306, 1.478, 15.811], [2.923, 3.994, 18.648], [1.453, 7.787, 20.408], [1.679, 4.278, 20.287], [3.218, 6.029, 22.977], [5.805, 0.776, 24.079], [4.661, 9.526, 24.503], [7.1, 2.525, 24.448], [4.402, 2.462, 19.017], [9.451, 9.533, 19.046], [9.913, 6.024, 24.501], [1.802, 4.276, 22.493], [8.326, 0.847, 18.917], [8.469, 2.523, 22.977], [8.469, 6.024, 22.976], [4.659, 2.53, 24.504], [8.242, 9.558, 20.798], [0.398, 4.721, 18.554], [5.726, 9.566, 20.713], [9.58, 4.272, 22.692], [8.261, 2.492, 20.846], [3.219, 2.528, 22.976], [7.052, 0.775, 22.492], [0.329, 0.548, 18.557], [5.804, 4.277, 24.08], [4.218, 9.562, 19.099], [7.049, 4.278, 22.493], [5.397, 4.689, 19.433], [1.802, 0.778, 22.491], [9.58, 7.775, 22.689], [6.884, 7.935, 20.434], [10.434, 2.504, 17.034], [3.028, 0.896, 18.92], [6.848, 0.751, 20.357], [2.802, 7.779, 18.966], [4.331, 7.778, 22.69], [9.912, 9.524, 24.503], [1.637, 0.78, 20.323], [0.452, 2.552, 20.303], [7.246, 10.022, 15.049], [5.737, 2.467, 20.558], [9.642, 3.471, 14.459], [8.825, 6.087, 17.195], [5.476, 6.286, 16.946], [0.233, 6.095, 20.572], [7.084, 4.216, 16.027], [2.933, 6.04, 17.041], [7.296, 5.646, 12.546], [3.38, 10.479, 15.101], [5.84, 6.173, 14.378], [5.321, 2.792, 14.656], [4.281, 6.348, 15.41], [2.757, 2.292, 15.203], [8.424, 4.231, 18.97], [3.702, 8.345, 12.1], [1.947, 8.039, 16.951], [9.418, 6.039, 19.038], [3.271, 7.816, 15.039], [8.586, 5.909, 14.397], [10.45, 0.647, 16.384], [1.651, 4.13, 16.593], [2.931, 2.59, 20.849], [8.274, 7.797, 18.982], [10.263, 1.001, 14.529], [7.365, 6.2, 15.994]]}, "structure_after_r2SCAN": {"cell_angstrom": [10.5, 10.5, 30.0], "elements": "Si Si O O O O Si Si O Si Si Si O O Si O O O O O Si Si Si O Si Si O O Si Si O Si O O O O O Si Si O O O O O O O O O O O Si O Si O O O Si O O O Si O O O O O O O O Si Si O O O O O O O O Hf Hf O Hf Hf O O Hf O O Hf Hf O O O Hf O O O O O O O Hf O O Hf Hf Hf Hf O O Hf Hf O O O Hf Hf O O O O O O Hf O O Hf Hf O O O O Hf O O Hf O O O Hf O Hf O O O O O O O Gd Gd O O Nb O O O Gd Nb O O Nb Gd O O O Nb", "tags": "010100010111011111010101011000001110111100011011101101011010000110011010122222112222222112211212121211111112222112212221112122121212211111221111111111111111111111111111", "positions_angstrom": [[0.085, 1.847, 6.567], [1.149, 8.28, 9.634], [5.733, 1.923, 9.23], [1.895, 4.764, 11.264], [9.48, 2.924, 5.936], [9.494, 8.159, 6.507], [8.336, 3.964, 6.563], [9.95, 2.216, 13.438], [6.788, 7.422, 6.277], [3.446, 4.363, 11.414], [5.543, 0.739, 10.45], [3.799, 3.189, 14.276], [6.843, 3.628, 5.988], [1.723, 9.294, 10.768], [4.722, 7.349, 11.39], [4.396, 5.738, 11.6], [3.452, 4.687, 14.86], [8.642, 1.662, 12.705], [8.656, 5.58, 6.458], [0.665, 5.565, 15.178], [0.212, 9.227, 6.858], [0.42, 4.105, 11.46], [4.4, 2.756, 8.835], [10.211, 5.161, 12.526], [8.275, 7.118, 6.939], [8.874, 7.218, 9.992], [0.546, 2.708, 12.341], [4.267, 8.167, 5.496], [3.259, 9.254, 6.246], [3.869, 7.798, 8.614], [1.657, 8.867, 6.135], [5.261, 3.991, 6.249], [5.307, 2.736, 17.181], [8.554, 8.542, 10.894], [5.484, 9.94, 14.905], [4.216, 2.88, 5.624], [4.012, 0.226, 10.703], [3.003, 9.795, 11.659], [7.205, 9.036, 11.595], [3.791, 3.476, 10.125], [1.594, 2.156, 6.018], [10.28, 0.24, 6.371], [2.362, 7.375, 9.042], [4.841, 7.775, 9.86], [7.411, 8.052, 15.744], [8.092, 7.309, 8.559], [8.422, 1.855, 10.083], [5.294, 7.539, 19.242], [6.227, 1.464, 11.717], [3.715, 9.208, 7.816], [6.326, 2.723, 15.891], [7.548, 9.621, 13.052], [5.203, 6.975, 6.175], [6.246, 7.665, 11.916], [8.313, 3.641, 8.143], [6.448, 9.884, 10.424], [7.665, 2.205, 11.522], [0.012, 2.103, 8.169], [10.506, 7.205, 10.004], [4.516, 6.73, 7.615], [3.172, 1.799, 6.295], [5.078, 5.465, 5.549], [3.427, 1.845, 7.906], [8.286, 5.952, 10.696], [10.168, 3.764, 10.081], [3.462, 0.288, 5.739], [4.916, 3.97, 7.861], [2.703, 10.539, 13.021], [3.666, 3.387, 12.683], [9.313, 2.744, 9.037], [10.025, 5.089, 14.158], [0.502, 9.185, 8.477], [7.34, 3.711, 11.808], [4.36, 4.246, 22.564], [1.884, 2.491, 24.322], [4.693, 5.996, 24.376], [9.942, 2.489, 24.376], [1.884, 5.994, 24.322], [1.469, 10.079, 16.084], [9.578, 2.467, 18.872], [3.25, 9.493, 22.849], [7.132, 9.495, 24.32], [5.838, 7.742, 23.95], [0.586, 4.238, 23.951], [4.36, 0.744, 22.565], [1.832, 7.744, 22.363], [0.585, 7.74, 23.95], [5.524, 0.593, 18.725], [0.212, 7.724, 18.529], [0.588, 0.739, 23.951], [8.501, 9.492, 22.848], [8.008, 5.986, 20.627], [2.979, 5.889, 20.596], [9.612, 0.741, 22.564], [4.11, 6.012, 18.668], [7.083, 7.74, 22.363], [0.416, 9.484, 20.434], [1.884, 9.491, 24.322], [9.181, 9.854, 16.742], [7.134, 5.995, 24.323], [3.744, 9.26, 17.12], [2.949, 9.527, 20.699], [7.013, 4.08, 20.32], [7.314, 1.431, 15.75], [2.96, 3.97, 18.559], [1.479, 7.747, 20.308], [1.719, 4.239, 20.187], [3.249, 5.996, 22.849], [5.835, 0.742, 23.951], [4.692, 9.492, 24.375], [7.13, 2.491, 24.32], [4.415, 2.415, 18.922], [9.471, 9.503, 18.958], [9.943, 5.99, 24.373], [1.832, 4.243, 22.366], [8.36, 0.825, 18.826], [8.499, 2.489, 22.85], [8.5, 5.99, 22.848], [4.69, 2.496, 24.377], [8.271, 9.527, 20.694], [0.422, 4.64, 18.514], [5.767, 9.544, 20.597], [9.61, 4.238, 22.565], [8.296, 2.464, 20.746], [3.25, 2.495, 22.848], [7.082, 0.742, 22.364], [0.35, 0.528, 18.506], [5.835, 4.244, 23.952], [4.245, 9.511, 18.995], [7.08, 4.244, 22.366], [5.42, 4.685, 19.362], [1.833, 0.745, 22.364], [9.611, 7.741, 22.561], [6.898, 7.912, 20.325], [10.444, 2.492, 16.986], [3.045, 0.853, 18.808], [6.879, 0.721, 20.237], [2.799, 7.738, 18.862], [4.361, 7.744, 22.562], [9.942, 9.49, 24.375], [1.663, 0.736, 20.211], [0.509, 2.513, 20.222], [7.306, 9.988, 14.983], [5.787, 2.434, 20.419], [9.727, 3.5, 14.425], [8.9, 6.025, 17.115], [5.509, 6.274, 16.913], [0.287, 6.052, 20.514], [7.079, 4.174, 15.899], [2.96, 6.017, 16.962], [7.314, 5.626, 12.487], [3.459, 10.499, 15.039], [5.879, 6.213, 14.332], [5.3, 2.685, 14.584], [4.288, 6.363, 15.342], [2.74, 2.311, 15.15], [8.422, 4.171, 18.87], [3.713, 8.355, 12.095], [1.892, 7.996, 16.822], [9.437, 6.01, 18.974], [3.233, 7.808, 14.924], [8.627, 5.933, 14.343], [10.481, 0.634, 16.324], [1.659, 4.09, 16.49], [2.985, 2.55, 20.736], [8.254, 7.799, 18.866], [10.313, 1.004, 14.46], [7.381, 6.181, 15.944]]}, "run_times": ["melt and quench of 2 cells with the learned potential PET-MAD, 64 runs (168 atoms): 2,176 to 6,065 s each on 4 vCPUs (AMD EPYC, Intel Xeon).", "r²SCAN relaxation in VASP, 128 runs (168 atoms): 936 to 8,833 s each on 16 vCPUs (AMD EPYC, Intel Xeon).", "HSE06 single point in VASP, 4 runs (168 atoms): 1,689 to 2,091 s each on 16 vCPUs (AMD EPYC)."]}